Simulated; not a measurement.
{"formula": "YPt3Ge", "space_group": "P4mm", "property": "relaxed structure and formation energy", "method": {"name": "r²SCAN", "program": "our DFT code", "known_error": "On alloys and other crystals with few anions or none in our tests, it missed measured formation enthalpies by 0.05 eV per atom and volumes by 1.5% on average. Its competing phases and elements may have used any of our builds. Put on one zero, their energies agreed within 0.13 meV per atom in nine of ten, but about one magnetic run in fifty ended in another state."}, "notes": ["A learned potential took the relaxation's first steps, and DFT finished it. No distortion of lower symmetry was looked for, except any that an order of spins or orbitals brings, so the crystal may be unstable against one.", "The values with spin–orbit coupling rest on a further run, with no atom moved. All the others leave it out. In our tests on six compounds, our DFT code and VASP differed by 0.01 eV per atom on average in the coupling's effect on the formation energy.", "The hull is built from a list of measured and predicted phases of these elements, in the same method. Most of those were relaxed by a learned potential and then loosely by DFT, which in a few left the potential's cell as it was.", "In our tests the cohesive energies of 22 transition metals missed by 0.4 eV per atom on average, and a compound carries its elements' errors in proportion.", "The states at the Fermi level are averaged over about 0.1 eV.", "A label such as Pt1 counts that element's sites, in the structure's order.", "The formation energy is relative to hcp Y (ferromagnetic in r²SCAN, unlike the real metal; the moments lower that metal by about 40 meV per Y atom), fcc Pt and diamond Ge.", "Our list of phases has no other structure of this formula, so none was compared."], "structure": {"cell": {"a": 4.036, "c": 5.723}, "sites": [["Y", "1a", 0, 0, 0], ["Pt", "1b", 0.5, 0.5, 0.0763], ["Pt", "2c", 0.5, 0, 0.4148], ["Ge", "1b", 0.5, 0.5, 0.666]], "relaxed_in": "r²SCAN", "before_relaxation": {"source": "a calculated one, made by putting other elements into a structure from the Materials Project or the Crystallography Open Database and relaxing it with the learned potential PET-OMat", "space_group": "P4mm", "cell": {"a": 4.06, "c": 5.757}, "sites": [["Y", "1a", 0, 0, 0], ["Pt", "1b", 0.5, 0.5, 0.0853], ["Pt", "2c", 0.5, 0, 0.4209], ["Ge", "1b", 0.5, 0.5, 0.6744]]}}, "values": {"formation_energy_eV_per_atom": -0.982, "energy_above_hull_meV_per_atom": 0, "cohesive_energy_eV_per_atom": 5.99, "band_gap_eV": 0.0, "states_at_fermi_level_per_eV_per_atom": 0.4, "unenhanced_sommerfeld_coefficient_mJ_per_K2_per_mol_of_atoms": 0.95, "density_g_per_cm3": 13.3, "volume_Å3_per_atom": 18.64, "magnetic_order": "none", "formation_energy_with_spin_orbit_eV_per_atom": -0.947, "band_gap_with_spin_orbit_eV": 0.0, "states_at_fermi_level_with_spin_orbit_per_eV_per_atom": 0.43, "dimensions_of_bonding": 3, "is_polar": true, "nearest_neighbours_Å": {"Pt–Ge": 2.35, "Y–Pt": 2.89}, "neighbours": {"Y": "8 Pt (4 at 2.89 and 4 at 3.12 Å) and 4 Ge at 3.43 Å", "Pt1": "1 Ge at 2.35 Å, 4 Pt at 2.80 Å and 4 Y at 2.89 Å", "Pt2": "2 Ge at 2.48 Å (109° apart), 6 Pt (2 at 2.80 and 4 at 2.85 Å) and 2 Y at 3.12 Å", "Ge": "5 Pt (1 at 2.35 and 4 at 2.48 Å) and 4 Y at 3.43 Å [1 more Pt at 3.38 Å]"}, "lowest_mixture_of_other_formulas": [{"formula": "Y2Pt6Ge", "space_group": "P-3m1", "share_of_atoms": 0.6, "formation_energy_eV_per_atom": -1.042, "structure_is_by_analogy": true}, {"formula": "YPt2Ge", "space_group": "Pnma", "share_of_atoms": 0.267, "formation_energy_eV_per_atom": -1.101, "structure_is_by_analogy": true}, {"formula": "PtGe", "space_group": "Pnma", "share_of_atoms": 0.133, "formation_energy_eV_per_atom": -0.471, "structure_is_from": "the Materials Project"}], "energy_above_that_mixture_meV_per_atom": -1}, "notes_on_the_results": {"notes": ["No lower state came from starting with parallel spins."]}, "run_times": {"relaxation_and_ground_state": ["Our DFT code, r²SCAN single point, 5 runs (5 atoms): from 4 s (96 k-points, spin-polarised) to 13 s (864 k-points) on 4 vCPUs, summing to 41 s.", "Our DFT code, r²SCAN relaxation, 2 runs (5 atoms): 16 s (392 k-points, 6 steps) and 23 s (864 k-points, 5 steps) on 4 vCPUs (Intel Xeon 6975P-C).", "Our DFT code, r²SCAN single point with band energies (5 atoms, 490 k-points, bands at 205 k-points): 10 s on 4 vCPUs (Intel Xeon 6975P-C).", "Our DFT code, r²SCAN single point with density of states (5 atoms, 245 k-points, 1,960-point k-mesh for the density of states): 9 s on 4 vCPUs (Intel Xeon 6975P-C).", "Our DFT code, r²SCAN+SOC single point with density of states (5 atoms, 245 k-points, 1,960-point k-mesh for the density of states): 33 s on 4 vCPUs (AMD EPYC 9R45).", "Together these used 8.8 vCPU-minutes."]}}